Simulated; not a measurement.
{"formula": "Y3CuAl5", "space_group": "P-62m", "property": "Bader charges", "method": {"name": "r²SCAN, with Bader's analysis of the density", "program": "our DFT code", "known_error": "In our tests on over 100 crystals, our DFT code's and VASP's mean charges of an element differed by 0.01 e in the median, and by about 0.3 e at most, in perchlorates, where our DFT code's match a calculation with all the electrons."}, "notes": ["Sites are numbered by element in the order of the structure's list, and are given only where an element's atoms differ by 0.05 e or more.", "A Bader charge is not an oxidation state: in a salt it's usually smaller, and in an alloy it also counts how the atoms share the space.", "Our own script averages the atoms' charges, and gives any maximum of the density on a bond between two like atoms of a non-metal or metalloid to those atoms.", "Electrons between the atoms, as in an electride, count as an atom's unless the density has a maximum there."], "structure": {"cell": {"a": 6.989, "c": 4.315}, "sites": [["Y", "3f", 0.4086, 0, 0], ["Cu", "1a", 0, 0, 0], ["Al", "2d", "1/3", "2/3", 0.5], ["Al", "3g", 0.7662, 0, 0.5]], "relaxed_in": "r²SCAN", "starting_structure": "a calculated one from the Alexandria database"}, "values": {"mean_charges_e": {"Y": 1.48, "Cu": -1.62, "Al": -0.57}, "charges_of_unlike_sites_e": {"Al1": -1.31, "Al2": -0.07}, "mean_basin_volumes_Å3": {"Y": 16.6, "Cu": 22.8, "Al": 22.0}}, "ground_state": {"method": "r²SCAN", "program": "our DFT code", "energy_above_hull_meV_per_atom": 13, "magnetic_order": "none"}, "run_times": {"this_property": ["Our DFT code, r²SCAN single point with Bader charges (9 atoms, 588 k-points): 27 s on 4 vCPUs (AMD EPYC)."]}}